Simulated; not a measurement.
{"property": "capture of carriers at a defect's level", "host": "rutile TiO₂", "formula": "TiO2", "space_group": "P4_2/mnm", "defect": "Cu on a site of Ti", "symbol": "Cu_Ti", "level": "(+1/0)", "series": ["Capture at the levels of Cu_Ti in rutile TiO₂", "Capture at the (+1/0) level of Cu_Ti in rutile TiO₂, alone and with a neighbouring defect", "Capture at the (+1/0) level of defects on a site of Ti in rutile TiO₂", "Capture at the (+1/0) level of Cu on a cation's site, in several hosts"], "method": "Every value is calculated by DFT, and not measured, in our plane-wave PAW DFT code. Each is under its method's name: the screened hybrid HSE06; DD-r²SCAN, which is r²SCAN with a share of 1/ε∞ = 0.143 of unscreened exact exchange; the middle-range hybrid HISS; or plain r²SCAN, whose gap is too narrow. The cell has 144 sites, on r²SCAN's lattice, with one mean-value k-point and smooth cutoffs centred on 510 eV (HSE06 and HISS) and 540 eV (DD-r²SCAN and r²SCAN). Each charge's start came from a search of many sites, shapes and spins in r²SCAN and HSE06. HSE06 relaxed those starts. To find two states that a downhill path joins, one charge's structure is then given the other charge and relaxed. Each method relaxed both states at those spins, and followed each along the line through the minima, with closed shells kept unpolarised. Lower electronic states were searched for at both minima's structures, and not at the other points. The points take a looser SCF tolerance than the default, which moved a test's energy by under 0.2 meV. Where the carrier leaves its orbital on the defect, the difference of the two curves is extended as a straight line. Levels have Kumagai and Oba's correction (Phys. Rev. B 89, 195205), and count from that method's own band edges. The ions beyond the cell are added, as a second vibration that a point charge displaces, to the relaxation energies, Huang–Rhys factors, light, barriers and cross-sections. Cross-sections follow Alkauskas, Yan and Van de Walle (Phys. Rev. B 90, 075202), on each method's anharmonic curves. All take HSE06's electron–phonon coupling with the bands within 26 meV of the edge, uncorrected for the cell's charge, and a point charge's Sommerfeld factor at HSE06's harmonic mean mass. That analysis is by our own code. There is no spin–orbit coupling, dispersion term, vibrational entropy or narrowing of the gap by vibrations.", "lab_check": {"result": "This kind missed most of the marks that were set before it was compared with measurements. Only its levels passed. The figures are HSE06's, mostly for Si, Ge and GaN, and no gate oxide or silicon nitride was checked.", "levels": "Passed in HSE06 and DD-r²SCAN, and missed in the other two. 55 of 57 were found, and missed by 0.13 eV on average (10% of the gap), and by up to 0.67. DD-r²SCAN's missed by 0.13, HISS's by 0.18 and r²SCAN's by 0.28. Differences within a host missed by 0.14 eV, which is 90% of their mean size, though those over 0.2 eV had the right sign in 93% of pairs. The only three in oxides (Ga₂O₃ and ZnO) were all about 0.4 eV too shallow (34 to 71% of their depth). HSE06's gaps of GaN and AlN are 8% too narrow, and the other hybrids' 5 to 16% too wide. Oxides' gaps may be further off.", "relaxation_energies": "Missed. 20 were too large by 0.17 eV on average (53% of the measured mean), as an offset and not a factor, and the other hybrids' were larger still. In GaN about 0.07 eV of that comes from how the measured ones are defined. Changes within a host were good to 28%, and those over 0.1 eV had the right sign in 96% of pairs. Ten phonon energies were 37% too low, largely as they leave out the ions beyond the cell.", "light": "Missed. All 16 energies were too low, by 0.45 eV on average (17%; DD-r²SCAN's missed by 12% and HISS's by 11%) and by up to 1.3 in ZnO, though changes over 0.2 eV within a host all had the right sign. Ten widths in GaN were within 11% on average, but their order was unreliable.", "cross_sections": "Missed badly. 30 of 44 got a value. The 16 that release under three times their relaxation energy were off by a median factor of 10, and by up to 10⁵. The other 14 were off by a median factor of about 6,000, and by up to 10¹⁰ or more, nearly all too low, as were all 7 at attractive centres.", "barriers": "Missed. The cross-sections' own had a value for only 11, which missed by 0.02 eV on average, or as much as their size. Of the 16 classical barriers on the curves, 8 were under 0.1 eV, and the rest were 0.12 to 2.3 eV. So a high barrier or a small cross-section here doesn't show that the real capture is slow."}, "known_error": "A random sample, of 69 levels of 25 defects, was repeated in HSE06 in a cell about twice as large, at one k-point. In gaps over 2 eV the levels moved by 0.3% of the gap on average, the relaxation energies by 1.5% of their mean and the barriers by 5% of theirs. In narrower gaps those were 1.3%, 7% and 27%, the last mostly in a few cases. Cross-sections typically moved under twofold, but at worst by over 10⁵ (in Ge). By the later, fuller set of those repeats, about one in nine distances between the minima, and one in seven Huang–Rhys factors, moved by 10% or more. Searching 26 crossings in all coordinates changed their barriers by about 20% of their mean, and lowered 5 by over 0.1 eV. In a small cell, VASP's HSE06 repeated 172 sums of the two relaxation energies to 0.3% of their mean in the wider gaps, and to 0.5% in the narrower. In one more it ended in another electronic state, and was 55% higher. A barrier that rests on an extended curve is rough. Searching 47 defects again, with three times the random moves, found a state that was over 0.1 eV lower at 5 of their 154 stable charges (3%), all in oxides.", "definitions": "Q is the mass-weighted distance along the straight line from the higher charge's minimum (x = 0) to the lower's (x = 1). A charge's relaxation energy is its energy at the other's structure above its own minimum. Its phonon energy is from the cell's curvature along Q about that minimum, and its Huang–Rhys factor counts the phonons in its relaxation. A barrier on the curves is the least classical energy at which the two states meet, with the carrier at its band's edge. Tunnelling or a crossing off the line can make a real activation energy far lower, and a repulsive centre's field adds to it. Marcus's is (released − λ)²/4λ, for the mean relaxation energy λ, where the two are within twofold. A capture is inverted if it releases more than the final charge's relaxation energy. Light's energies are vertical ones, between the level and that band's edge. They're given where they lie in the gap and both charges keep the carrier on the defect, and don't show that it glows. A width is at half height, for a Gaussian. It takes one vibration along the line for all those in the cell, and so is narrower than they would give wherever soft and stiff ones both take part. A cross-section is for direct capture by many phonons alone, into one final structure, and is the coefficient over √(3kT/m), with the density-of-states mass. It leaves out capture through excited or hydrogen-like states, other vibrations, Auger capture and light, so a real one can be far larger. The carrier is taken to be in its band, though many oxides trap holes by themselves. A host's atom between the sites, with an empty site beside it, has sometimes just swung aside by about 1 Å, with its bonds whole. A small v is a vacancy.", "notes_with_values_in_HSE06_unless_they_name_another_method": ["This host has a very soft polar vibration, so its values depend more than most on the cell and the lattice.", "In this host HSE06 traps a hole with no defect, about 0.23 eV from its band's edge, and an electron about 0.21 eV from its own. So a defect binds one only by as much as its level is deeper than that.", "Some of these results are doubtful; see the notes after them."], "band_gap_eV": {"HSE06": 3.42, "DD-r²SCAN": 3.47, "HISS": 4.16, "r²SCAN": 2.22}, "level_above_valence_band_eV": {"HSE06": 0.4, "DD-r²SCAN": 0.48, "HISS": 0.93}, "distance_between_the_minima_u½Å": {"HSE06": 3.44, "DD-r²SCAN": 3.23, "HISS": 3.02}, "longest_move_of_an_atom_Å": {"HSE06": 0.24, "DD-r²SCAN": 0.23, "HISS": 0.23}, "part_of_each_relaxation_energy_from_ions_beyond_the_cell_eV": 0.26, "states": [{"charge": 1, "net_spin_μB": 4, "structure_in_HSE06": "One Cu lies on a 6-fold site of Ti, with 6 O at 1.96 to 1.97 Å.", "relaxation_is_a_rough_one_from_an_extended_curve_in": "HSE06, DD-r²SCAN and HISS", "relaxation_energy_eV": {"HSE06": 1.14, "DD-r²SCAN": 1.12, "HISS": 1.43}, "phonon_energy_meV": {"HSE06": 27, "DD-r²SCAN": 29, "HISS": 34}, "Huang_Rhys_factor": {"HSE06": 35.0, "DD-r²SCAN": 33.0, "HISS": 37.0}}, {"charge": 0, "net_spin_μB": 3, "structure_in_HSE06": "One Cu lies on a 6-fold site of Ti, with 6 O at 1.96 to 1.98 Å.", "relaxation_energy_eV": {"HSE06": 1.18, "DD-r²SCAN": 1.18, "HISS": 1.24}, "phonon_energy_meV": {"HSE06": 30, "DD-r²SCAN": 32, "HISS": 35}, "Huang_Rhys_factor": {"HSE06": 33.0, "DD-r²SCAN": 32.0, "HISS": 30.0}}], "electron_capture": {"reaction": "Cu_Ti(+1) + e⁻ → Cu_Ti(0)", "centre": "attractive", "energy_released_eV": {"HSE06": 3.02, "DD-r²SCAN": 3.0, "HISS": 3.22}, "barrier_rests_on_an_extended_curve_in": "HSE06, DD-r²SCAN and HISS", "Marcus's_barrier_eV": {"HSE06": 0.74, "DD-r²SCAN": 0.74, "HISS": 0.67}, "emitted_light_eV": {"HSE06": 1.84, "DD-r²SCAN": 1.81, "HISS": 1.98}, "its_width_at_0_K_eV": {"HSE06": 0.48, "DD-r²SCAN": 0.49, "HISS": 0.5}, "doubts_on_the_cross_section": "The coupling along the line is very weak, as it is where symmetry forbids it, so other vibrations, or a band just past the edge, may carry the capture. An attractive centre often captures much faster through its hydrogen-like states.", "direct_multiphonon_cross_section_at_300_K_cm²": {"HSE06": "under 1e-24", "DD-r²SCAN": "under 1e-24", "HISS": "under 1e-24"}, "in_HSE06": {"coupling_eV_per_u½Å": 0.0011, "coupling_taken_at": "Cu_Ti(+1)", "Sommerfeld_factor_at_300_K": 1.1}}, "hole_capture": {"reaction": "Cu_Ti(0) + h⁺ → Cu_Ti(+1)", "centre": "neutral", "energy_released_eV": {"HSE06": 0.4, "DD-r²SCAN": 0.48, "HISS": 0.93}, "barrier_rests_on_an_extended_curve_in": "HSE06, DD-r²SCAN and HISS", "barrier_on_the_curves_eV": {"HISS": 0.05}, "Marcus's_barrier_eV": {"HSE06": 0.12, "DD-r²SCAN": 0.1, "HISS": 0.03}, "absorbed_light_that_frees_the_carrier_eV": {"HSE06": 1.58, "DD-r²SCAN": 1.66, "HISS": 2.17}, "direct_multiphonon_cross_section_at_300_K_cm²": {"HSE06": 3.2e-16, "DD-r²SCAN": 9.5e-16, "HISS": 6.5e-15}, "its_range_among_the_hybrids_in_decades": 1.3, "in_HSE06": {"coupling_eV_per_u½Å": 0.039, "coupling_taken_at": "Cu_Ti(+1)", "Sommerfeld_factor_at_300_K": 1.0, "coefficient_at_300_K_cm³_per_s": 2.3e-09, "cross_section_cm²": {"150 K": 4.1e-17, "450 K": 8.2e-16}, "its_activation_energy_near_300_K_eV": 0.07}}, "agreement_between_methods": {"the_level_lies": {"in the gap's lower half": "HSE06, DD-r²SCAN and HISS"}, "the_lower_barrier_on_the_curves_is": {"the hole's": "HSE06, DD-r²SCAN and HISS"}, "the_electron's_capture_is": {"inverted": "HSE06, DD-r²SCAN and HISS"}, "the_hole's_capture_is": {"not inverted": "HSE06, DD-r²SCAN and HISS"}, "range_of_λ_among_the_hybrids_as_percent_of_its_mean": 15}, "atoms_in_HSE06": {"orbital_that_takes_the_carrier": "By Löwdin's projections at x = 0.5 and one k-point, which can make like atoms differ, it has 67% on O3 (mostly p), and 4% on the half of the atoms that is furthest from the defect.", "bonds_and_near_distances_that_change_most_Å_from_+1_to_0": ["Ti2–O3 2.159 → 1.919", "O3–Ti1 2.135 → 1.902", "Ti2–O8 1.824 → 2.019", "O7–Ti1 1.822 → 1.980", "Ti3–O9 1.975 → 2.127", "O7–Ti3 1.993 → 1.877"], "columns": "atom | place at x = 0, in Å from the defect's middle | move to x = 1, in Å | moments at x = 0 and 1, in μB | Bader charges likewise", "nearest_atoms": ["Cu1 | 0.00 0.00 0.00 | -0.02 0.02 -0.04 | 1.13 1.12 | 1.58 1.59", "O1 | -0.90 0.91 1.48 | 0.00 0.00 -0.02 | 0.14 0.13 | -1.14 -1.15", "O2 | 0.91 -0.90 1.48 | -0.01 0.00 -0.02 | 0.14 0.14 | -1.14 -1.15", "O3 | -0.90 0.90 -1.50 | -0.01 0.00 -0.06 | 0.95 0.14 | -0.69 -1.16", "O4 | 0.90 -0.90 -1.50 | 0.00 0.00 -0.01 | 0.95 0.97 | -0.69 -0.69", "O5 | -1.39 -1.39 -0.05 | 0.00 -0.02 -0.01 | 0.14 0.12 | -1.15 -1.15", "O6 | 1.39 1.39 -0.04 | 0.01 0.00 -0.01 | 0.14 0.12 | -1.15 -1.15", "Ti1 | 0.01 0.01 -3.21 | -0.10 0.13 0.11 | 0.00 0.00 | 2.42 2.44", "Ti2 | -2.43 2.43 -1.52 | 0.14 -0.18 0.02 | 0.00 0.01 | 2.43 2.46", "Ti3 | 2.26 -2.36 -4.50 | -0.06 0.14 0.05 | 0.00 0.00 | 2.46 2.45", "O9 | 3.71 -3.70 -4.47 | 0.01 -0.01 0.00 | 0.00 0.00 | -1.22 -1.22"]}, "curves_in_HSE06": {"columns": "x | Q in u½Å | the cell's energy in eV above its own minimum, of Cu_Ti(+1) | of Cu_Ti(0). Brackets mark a point that the curve leaves out, as one charge's electrons are changing their state there or before it, and a dash one that wasn't obtained.", "points": ["-1.33 | -4.56 | 2.641 | –", "-1.02 | -3.52 | 1.436 | –", "-0.71 | -2.44 | 0.632 | –", "-0.38 | -1.30 | 0.166 | (1.207)", "0.00 | 0.00 | 0.000 | 0.921", "0.25 | 0.86 | 0.063 | 0.551", "0.50 | 1.72 | 0.236 | 0.264", "0.75 | 2.58 | (0.439) | 0.072", "1.00 | 3.44 | (0.410) | 0.000", "1.36 | 4.67 | (0.593) | 0.187", "1.62 | 5.59 | (1.037) | 0.639", "1.89 | 6.49 | (1.828) | 1.440", "2.14 | 7.36 | (3.022) | 2.643"]}, "host_crystal": {"primitive_cell_Å": ["0.0000 0.0000 2.9532", "4.5962 0.0000 0.0000", "0.0000 4.5962 0.0000"], "supercell_matrix": [[3, 0, 2], [-3, 2, 0], [-3, 0, 2]], "nearest_image_Å": 12.8, "means_over_directions_in_r²SCAN": {"optical_permittivity": 7.0, "static_permittivity": 562.0, "mean_longitudinal_optical_phonon_meV": 95}, "masses_of_one_band_and_valley_in_HSE06": {"electron": {"density_of_states": 0.89, "harmonic_mean": 0.84}, "hole": {"density_of_states": 2.6, "harmonic_mean": 2.6}}}, "notes_on_the_results": {"notes_with_values_in_HSE06_unless_they_name_another_method": ["The search for starts, in HSE06 or r²SCAN, met a state well under its own lowest Cu_Ti(+1), at this charge or another, in which the host had rearranged further or another defect had formed. That state wasn't taken as a start.", "The search for starts, in HSE06 or r²SCAN, met a state well under its own lowest Cu_Ti(0), at this charge or another, in which the host had rearranged further or another defect had formed. That state wasn't taken as a start.", "In HISS a second electron changes its orbital between the two states, so a real capture probably passes through an excited state.", "In r²SCAN a carrier spread over the cell on relaxing, so there are no values.", "With no defect, this host traps two holes in HSE06 as an O–O bond, and this level is little deeper than that, if at all. "]}, "run_times": ["HSE06 relaxation and search for lower electronic states in our DFT code, 3 runs (144 atoms): 30 to 47 s each on one H100.", "HSE06 in our DFT code: both charges' relaxations, the points of both curves, and the searches for lower electronic states (144 atoms): 256 s on one H100.", "HSE06 relaxation of the perfect supercell, and band edges in the primitive cell, in our DFT code (144 atoms): 18 s on one H200.", "HSE06 electron–phonon couplings with the band edges in our DFT code (144 atoms): 86 s on one H100.", "DD-r²SCAN in our DFT code: both charges' relaxations, the points of both curves, and the searches for lower electronic states (144 atoms): 338 s on one H100.", "DD-r²SCAN relaxation of the perfect supercell, and band edges in the primitive cell, in our DFT code (144 atoms): 30 s on one H200.", "HISS in our DFT code: both charges' relaxations, the points of both curves, and the searches for lower electronic states (144 atoms): 402 s on one H100.", "HISS relaxation of the perfect supercell, and band edges in the primitive cell, in our DFT code (144 atoms): 29 s on one H100.", "r²SCAN in our DFT code: both charges' relaxations, the points of both curves, and the searches for lower electronic states (144 atoms): 972 s on 32 vCPUs (Intel Xeon 6975P-C).", "r²SCAN relaxation of the perfect supercell, and band edges in the primitive cell, in our DFT code (144 atoms): 14 s on 32 vCPUs (AMD EPYC)."]}